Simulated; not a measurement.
{"formula": "TaNb2Sn", "space_group": "Ama2", "property": "Bader charges", "method": {"name": "r²SCAN, with Bader's analysis of the density", "program": "our DFT code", "known_error": "In our tests on over 100 crystals, our DFT code's and VASP's mean charges of an element differed by 0.01 e in the median, and by about 0.3 e at most, in perchlorates, where our DFT code's match a calculation with all the electrons."}, "notes": ["A Bader charge is not an oxidation state: in a salt it's usually smaller, and in an alloy it also counts how the atoms share the space.", "Our own script averages the atoms' charges, and gives any maximum of the density on a bond between two like atoms of a non-metal or metalloid to those atoms.", "Electrons between the atoms, as in an electride, count as an atom's unless the density has a maximum there.", "The values leave out spin–orbit coupling."], "structure": {"cell": {"a": 5.242, "b": 7.543, "c": 7.533}, "sites": [["Ta", "4b", 0.25, 0.1212, 0], ["Nb", "4a", 0, 0, 0.3752], ["Nb", "4b", 0.25, 0.3768, 0.2542], ["Sn", "4b", 0.25, 0.2486, 0.6266]], "relaxed_in": "r²SCAN", "starting_structure": "a calculated one from the Open Quantum Materials Database"}, "values": {"mean_charges_e": {"Ta": 0.23, "Nb": 0.36, "Sn": -0.94}, "mean_basin_volumes_Å3": {"Ta": 18.3, "Nb": 17.1, "Sn": 21.9}}, "ground_state": {"method": "r²SCAN", "program": "our DFT code", "energy_above_hull_meV_per_atom": 2, "magnetic_order": "none"}, "run_times": {"this_property": ["Our DFT code, r²SCAN single point with Bader charges (8 atoms, 600 k-points): 72 s on 4 vCPUs (Intel Xeon)."]}}